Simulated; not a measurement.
{"formula": "RbP5", "space_group": "Pmc2_1", "property": "refractive index and optical absorption", "method": {"name": "r²SCAN+rVV10 by independent particles, moved to HSE06's gap, without excitons, local fields, phonons or spin–orbit coupling", "program": "dft", "known_error": "In our tests on 54 crystals with direct gaps over 1.2 eV, it missed the refractive index measured below the gap by 3% on average, while Abbe numbers were about a quarter too high, and absorption near the edge was often only half the measured."}, "notes": ["The onsets share the error of HSE06's gap. In our tests on 150 semiconductors to which it gave 1 to 4 eV, HSE06 missed the measured gap by 0.3 eV on average, and was up to about 1 eV too narrow in ionic ones.", "Coordinates of k are in the reciprocal axes of the conventional cell.", "The remaining notes are on the crystal's structure and ground state.", "The gap in r²SCAN+rVV10 is typically 20 to 30% too narrow, by our tests."], "caution": "Some of these results are doubtful; see the notes after them.", "structure": {"cell": {"a": 6.547, "b": 7.392, "c": 12.501}, "sites": [["Rb", "2a", 0, 0.0069, 0], ["Rb", "2b", 0.5, 0.1746, 0.1602], ["P", "2a", 0, 0.3518, 0.2105], ["P", "2a", 0, 0.3658, 0.6681], ["P", "2a", 0, 0.3924, 0.3803], ["P", "2b", 0.5, 0.2074, 0.5235], ["P", "2b", 0.5, 0.3728, 0.6688], ["P", "2b", 0.5, 0.3941, 0.392], ["P", "4c", 0.245, 0.4093, 0.9168], ["P", "4c", 0.249, 0.2433, 0.7638]], "relaxed_in": "r²SCAN+rVV10", "starting_structure": "a calculated one from the Open Quantum Materials Database"}, "values": {"refractive_index_at_long_wavelengths": 2.68, "electronic_permittivity": 7.17, "refractive_index_at_589_nm": 3.12, "refractive_index_at_589_nm_by_polarisation": {"along a": 3.12, "along b": 2.7, "along c": 3.51}, "birefringence_at_long_wavelengths": 0.315, "birefringence_at_589_nm": 0.807, "abbe_number": null, "onset_of_direct_absorption_at_1_per_μm_eV": 2.08, "onset_above_band_gap_eV": 0.03, "onset_of_direct_absorption_at_10_per_μm_eV": 2.7, "direct_absorption_at_589_nm_per_μm": 1.8, "efficiency_of_an_ideal_solar_cell_0.5_μm_thick_by_direct_absorption_percent": 20.5}, "ground_state": {"method": "r²SCAN+rVV10", "program": "dft", "energy_above_hull_meV_per_atom": 0, "magnetic_order": "none"}, "notes_on_the_results": {"notes": ["Every transition is moved up by 0.50 eV, which makes the least direct gap 2.06 eV, as in HSE06. That is also its band gap, to within 0.02 eV.", "The transition across r²SCAN+rVV10's least direct gap, at the zone-boundary point k = (0.5, 0, 0), is weak: its Kane energy 2|p|²/m is 0.60 eV, as a mean over polarisations (0.00 along a, 0.00 along b and 1.8 along c). The first transition at that point whose mean Kane energy is 1 eV or more lies 0.89 eV higher.", "Some polarisation reaches 1 per μm at 2.06 eV, and at 2.47 eV all of them do, a spread of 0.41 eV. By axis, it is first reached at 2.30 eV along a, 2.47 eV along b and 2.06 eV along c.", "Up to 9 eV, the mean ε₂, smoothed by 0.1 eV, has a peak of 13 at 5.6 eV.", "Light of 589 nm lies above the direct gap, so the index there is the real part of a complex one, which we haven't tested and which can change fast with the wavelength. The mean index rises by 0.2240 from 656 to 486 nm, for an Abbe number of 9.5, which doesn't count, since the crystal absorbs at or near those wavelengths.", "Sunlight (AM1.5G) offers 13.5 mA/cm² above the band gap of 2.05 eV, of which a film 500 nm thick on a mirror, with no reflection at its front, absorbs 12.8. With only the radiative loss of a perfect absorber with that gap, a film's efficiency would be 20.5%.", "The remaining notes are on the crystal's structure and ground state.", "Learned potentials relaxed some other structures of this formula and put them higher, and DFT didn't calculate them, so one may still be lower."]}, "run_times": {"this_property": ["HSE06 single point with band energies (24 atoms, 18 k-points, bands at 9 k-points): 36 s on 32 vCPUs (Intel Xeon).", "r²SCAN+rVV10 single point with independent-particle optics (24 atoms, 36 k-points, 18-point k-mesh for the optics, 178 bands, k·p interpolation between the k-points): 3.9 min on 4 vCPUs (Intel Xeon).", "r²SCAN+rVV10 single point with independent-particle optics (24 atoms, 36 k-points, 1 k-point for the optics, 42 empty bands): 23 s on 16 vCPUs (AMD EPYC).", "Together these used 41 vCPU-minutes."]}}